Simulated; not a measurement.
{"formula": "CaLa4Mg2", "space_group": "R-3m", "property": "electric field gradients and quadrupole couplings", "method": {"name": "r²SCAN", "program": "dft", "known_error": "In our tests on 74 crystals, 83 quadrupole couplings of various elements lay typically 10% from the measured ones, and within 25% four times in five, though small ones can be far off."}, "notes": ["The gradients are for atoms at rest. Vzz is the tensor's principal value of largest size. A coupling is the size of eQVzz/h, for the isotope's tabulated quadrupole moment Q (Stone, IAEA, INDC(NDS)-0833, 2021). A site's number counts its element's sites in the structure's order."], "caution": "Some of these results are doubtful; see the notes after them.", "values": {"sites": {"Ca": {"Vzz_1e21_V_per_m2": -0.34, "asymmetry": 0.0, "isotope": "43Ca", "quadrupole_coupling_size_MHz": 0.337, "highest_NQR_line_MHz": 0.072}, "La1": {"Vzz_1e21_V_per_m2": -13.6, "asymmetry": 0.0, "Vzz_axis": "along c (towards a neighbouring Mg)", "isotope": "139La", "quadrupole_coupling_size_MHz": 67.5, "highest_NQR_line_MHz": 14.5}, "La2": {"Vzz_1e21_V_per_m2": -5.47, "asymmetry": 0.0, "Vzz_axis": "along c (along its bonds to La and Mg)", "isotope": "139La", "quadrupole_coupling_size_MHz": 27.3, "highest_NQR_line_MHz": 5.84}, "Mg": {"Vzz_1e21_V_per_m2": -0.22, "asymmetry": 0.0, "isotope": "25Mg", "quadrupole_coupling_size_MHz": 1.04, "highest_NQR_line_MHz": 0.311}}}, "structure": {"cell": {"a": 5.715, "c": 25.801}, "sites": [["Ca", "3a", 0, 0, 0], ["La", "6c", 0, 0, 0.1589], ["La", "6c", 0, 0, 0.4264], ["Mg", "6c", 0, 0, 0.2897]], "relaxed_in": "r²SCAN", "starting_structure": "a calculated one from the Alexandria database"}, "ground_state": {"method": "r²SCAN", "program": "dft", "energy_above_hull_meV_per_atom": 46, "magnetic_order": "none"}, "notes_on_the_results": {"notes": ["At Ca and Mg, a coarser mesh of k-points may change the gradient by up to a quarter, or by 0.04 × 10²¹ V/m² where it is small."]}, "run_times": {"this_property": ["r²SCAN single point with electric field gradients (7 atoms, 1,568 k-points): 10 s on 16 vCPUs (AMD EPYC).", "r²SCAN single point with electric field gradients (7 atoms, 864 k-points): 17 s on 4 vCPUs (AMD EPYC).", "Together these used 3.8 vCPU-minutes."]}}